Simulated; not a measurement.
{"formula": "K2SrF4", "space_group": "Pbam", "property": "refractive index and optical absorption", "method": {"name": "r²SCAN by independent particles, moved to HSE06's gap, without excitons, local fields, phonons or spin–orbit coupling", "program": "dft", "known_error": "In our tests on 54 crystals with direct gaps over 1.2 eV, it missed the refractive index measured below the gap by 3% on average, while Abbe numbers were about a quarter too high, and absorption near the edge was often only half the measured."}, "notes": ["The onsets rest on HSE06's gap, which is too narrow in such halides, and leave out excitons, which lower a real edge and so take back part of that error. In our tests on five, that gap lay from 1.5 eV under the measured edge of absorption to 0.3 above it.", "The remaining notes are on the crystal's structure and ground state.", "The gap of a halide in r²SCAN is typically 25 to 35% too narrow, by our tests."], "values": {"refractive_index_at_long_wavelengths": 1.4, "electronic_permittivity": 1.96, "refractive_index_at_589_nm": 1.41, "refractive_index_at_589_nm_by_polarisation": {"along a": 1.4, "along b": 1.4, "along c": 1.41}, "birefringence_at_long_wavelengths": 0.007, "birefringence_at_589_nm": 0.007, "abbe_number": 100, "onset_of_direct_absorption_at_1_per_μm_eV": 8.18, "onset_above_band_gap_eV": 0.09, "onset_of_direct_absorption_at_10_per_μm_eV": 9.1, "direct_absorption_at_589_nm_per_μm": 0, "efficiency_of_an_ideal_solar_cell_0.5_μm_thick_by_direct_absorption_percent": 0.0}, "structure": {"cell": {"a": 6.427, "b": 10.79, "c": 3.814}, "sites": [["K", "4g", 0.0594, 0.3183, 0], ["Sr", "2b", 0, 0, 0.5], ["F", "4g", 0.2246, 0.0421, 0], ["F", "4h", 0.1541, 0.7988, 0.5]], "relaxed_in": "r²SCAN", "starting_structure": "a calculated one from the Alexandria database"}, "ground_state": {"method": "r²SCAN", "program": "dft", "energy_above_hull_meV_per_atom": 42, "magnetic_order": "none"}, "notes_on_the_results": {"notes": ["Every transition is moved up by 1.33 eV, which makes the least direct gap 8.11 eV, as in HSE06. The band gap in HSE06 is 8.09 eV, and without phonons nothing is absorbed between the two.", "The transition across r²SCAN's least direct gap, at Γ, is weak: its Kane energy 2|p|²/m is 0.83 eV, as a mean over polarisations (2.5 along a, 0.00 along b and 0.00 along c). The first transition at that point whose mean Kane energy is 1 eV or more lies 0.05 eV higher.", "Some polarisation reaches 1 per μm at 8.13 eV, and at 8.30 eV all of them do, a spread of 0.17 eV. By axis, it is first reached at 8.13 eV along a, 8.17 eV along b and 8.30 eV along c.", "Up to 15 eV, the mean ε₂, smoothed by 0.1 eV, has a peak of 1.6 at 12.4 eV."]}, "run_times": {"this_property": ["HSE06 single point with band energies (14 atoms, 30 k-points, bands at 6 k-points): 14 s on 16 vCPUs (Intel Xeon 6975P-C).", "r²SCAN single point with independent-particle optics (14 atoms, 60 k-points, 30-point k-mesh for the optics, 126 bands, k·p interpolation between the k-points): 45 s on 4 vCPUs (Intel Xeon).", "r²SCAN single point with independent-particle optics (14 atoms, 60 k-points, 1 k-point for the optics, 48 empty bands): 16 s on 4 vCPUs (Intel Xeon).", "Together these used 7.8 vCPU-minutes."]}}